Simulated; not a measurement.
{"formula": "Na3Nd3ZrSe8", "space_group": "R-3m", "property": "refractive index and optical absorption", "method": {"name": "r²SCAN+rVV10 by independent particles, moved to HSE06's gap, without excitons, local fields, phonons or spin–orbit coupling", "program": "our DFT code", "known_error": "We have no test with 4f electrons held in the core, and in our tests on 54 other crystals with direct gaps over 1.2 eV, it missed the refractive index measured below the gap by 3% on average."}, "notes": ["The 4f electrons of Nd are held in the core, so every transition from or to them is missing, and the real crystal can absorb light below these onsets.", "The onsets share the error of HSE06's gap. In our tests on six semiconductors with 4f electrons in the core, HSE06's gap was narrower than the measured one, mostly an edge of absorption, by 0.35 eV on average and by up to 0.6.", "The remaining notes are on the crystal's structure and ground state.", "Nd is calculated as trivalent, with its 4f electrons held in the core, so their moment and levels are left out. Its PAW file is pslibrary's, regenerated with an added f projector that was set by agreement with VASP.", "The gap in r²SCAN+rVV10 is typically 20 to 30% too narrow, by our tests."], "structure": {"cell": {"a": 8.35, "c": 20.664}, "sites": [["Na", "9d", 0.5, 0, 0.5], ["Nd", "9e", 0.5, 0, 0], ["Zr", "3a", 0, 0, 0], ["Se", "6c", 0, 0, 0.2525], ["Se", "18h", 0.155, 0.845, 0.0759]], "relaxed_in": "r²SCAN+rVV10", "starting_structure": "a calculated one from the Alexandria database"}, "values": {"refractive_index_at_long_wavelengths": 2.48, "electronic_permittivity": 6.17, "refractive_index_at_589_nm": 2.76, "refractive_index_at_589_nm_by_polarisation": {"across c": 2.87, "along c": 2.53}, "birefringence_at_long_wavelengths": 0.214, "birefringence_at_589_nm": 0.338, "abbe_number": null, "onset_of_direct_absorption_at_1_per_μm_eV": 2.41, "onset_above_band_gap_eV": 0.29, "onset_of_direct_absorption_at_10_per_μm_eV": 2.97, "direct_absorption_at_589_nm_per_μm": 0, "efficiency_of_an_ideal_solar_cell_0.5_μm_thick_by_direct_absorption_percent": 13.0}, "ground_state": {"method": "r²SCAN+rVV10", "program": "our DFT code", "energy_above_hull_meV_per_atom": 26, "magnetic_order_without_4f_moments": "none"}, "notes_on_the_results": {"notes": ["Every transition is moved up by 0.45 eV, which makes the least direct gap 2.12 eV, as in HSE06. That is also its band gap.", "The transition across r²SCAN+rVV10's least direct gap, at Γ, is weak: its Kane energy 2|p|²/m is 0.08 eV, as a mean over polarisations (0.12 across c and 0.00 along c). That is summed over the 2 transitions within about 0.03 eV of the lowest. The first transition at that point whose mean Kane energy is 1 eV or more lies 0.84 eV higher.", "Some polarisation reaches 1 per μm at 2.37 eV, and at 2.75 eV all of them do, a spread of 0.38 eV. By axis, it is first reached at 2.37 eV across c and 2.75 eV along c.", "Up to 9 eV, the mean ε₂, smoothed by 0.1 eV, has peaks of 8.4 at 3.3 eV, 4.8 at 4.5 eV and 8.7 at 6.4 eV.", "The mean index rises by 0.3174 from 656 to 486 nm, for an Abbe number of 5.6, which doesn't count, since the crystal absorbs at or near those wavelengths.", "Sunlight (AM1.5G) offers 12.1 mA/cm² above the band gap of 2.12 eV, of which a film 500 nm thick on a mirror, with no reflection at its front, absorbs 7.8. With only the radiative loss of a perfect absorber with that gap, a film's efficiency would be 13.0%."]}, "run_times": {"this_property": ["Our DFT code, HSE06 single point with band energies (15 atoms, 3×3×3 k-mesh, bands at 3 k-points): 1.7 min on 16 vCPUs (Intel Xeon).", "Our DFT code, r²SCAN+rVV10 single point with independent-particle optics (15 atoms, 50 k-points, 195 bands, k·p interpolation between the k-points): 1.9 min on 4 vCPUs (Intel Xeon).", "Our DFT code, r²SCAN+rVV10 single point with independent-particle optics (15 atoms, 50 k-points, 1 k-point for the optics, 48 empty bands): 75 s on 4 vCPUs (Intel Xeon).", "Together these used 40 vCPU-minutes."]}}